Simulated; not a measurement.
{"property": "core-level binding energies and their shifts (XPS)", "surface": "bare cubic TaN(100), distorted", "species": "SiCl4 (silicon tetrachloride), after a reaction on the surface. It is split into Si (bonded to the surface's N) and 4 × Cl (bonded to the surface's Ta). Within the adsorbate 4 Si–Cl bonds opened. Within the slab 1 Ta–N bond opened.", "structure_from": "r²SCAN+rVV10 in our DFT code relaxed it, after a search with a learned potential. That search was for the whole adsorbate and met this product on the way, so other products may lie lower, and the barrier to it wasn't calculated. In that functional it lies at -4.17 eV from the clean slab and the free adsorbate.", "series": ["Core levels of the products of the adsorption of the chlorosilanes on bare cubic TaN(100), distorted, changing the number of Cl", "Core levels of the products of the adsorption of the methylchlorosilanes on bare cubic TaN(100), distorted, changing the number of Cl", "Core levels of the products of the adsorption of the compounds SiX4 on bare cubic TaN(100), distorted, changing the ligands", "Core levels of the products of the adsorption of the compounds MCl4 on bare cubic TaN(100), distorted, changing the central atom M", "Core levels of the products of the adsorption of SiCl4 on the bare (100) faces of cubic nitrides and carbides, changing the compound"], "slab": "The slab was cut from the bulk crystal, with 3 atomic layers. The lowest is held at the bulk's places. The best arrangements from annealing with the learned potential PET-MAD-S were at most 0.01 eV lower in DFT. Here its cell has 48 Ta, 48 N, Si and 4 Cl in all, on 1.54 nm², which makes 0.65 of the added species per nm². Real cubic TaN has vacancies. This perfect, thin slab distorts, which lifts one top N in four and lowers the energy by about 0.17 eV for each top Ta. That pattern is this cell's, not a measured one, and an adsorbate can change it. The clean face is metastable, as a rearranged form of a slab of 64 atoms lies about 0.9 eV lower in r²SCAN+rVV10.", "definition": "A binding energy is the energy that takes one electron out of that atom's core shell, with the other electrons relaxed and the nuclei held, as in the main line of an X-ray photoelectron spectrum (XPS). It counts from the Fermi level. For a shift from a gas, the clean face's work function is added. A shift is this line less the other, so that a positive one is a higher binding energy. Its initial-state part is the change in the depth of the shell's Kohn–Sham level without a hole, and its final-state part is the rest, which is negative where the hole is better screened. Satellites, multiplets and vibrations are left out.", "method": "Plane-wave PAW DFT in VASP 6.6.1, in r²SCAN, RPBE and PBEsol, all on that one structure, with a cutoff of 450 eV, real-space projectors, Gaussian smearing of 0.15 eV, a Γ-centred 3×3 mesh, and the Coulomb kernel cut off across the vacuum. The PAW files are Ta_pv, N_GW, Si_GW and Cl_GW. Each energy is the difference of two self-consistent total energies, with and without the hole (ΔSCF). The hole is spherical and has no spin, and the rest of the core is frozen. The runs have no spin. The electron goes to the Fermi level. Our own classical correction, for a charge and its mirror image with the calculated dipole, takes out the repulsion of the hole's periodic images. Charges are Bader's, from critic2, and count the hole's own. They're only a rough guide to a shift, since a hole makes its atom's basin swell, and the border between two atoms of one element moves easily. So a species' gain of Bader electrons overstates what the hole draws from the slab, most of all where its atom is bonded to the surface. A bond here is a distance within about 0.4 Å of the sum of two covalent radii.", "scale": "The calculation gives only differences, so each functional is made to match one measured line of each element, which no shift depends on: Si 2p3/2 at 107.1 eV in SiH4 gas (our estimate from the 107.3 eV that Ozaki et al., 2016 give for Si 2p, which we take for the doublet's centre); Cl 2p3/2 at 207.39 eV in HCl gas (as given by Beach, 1985); Ta 4f7/2 at 21.6 eV from the Fermi level in tantalum (as given by the X-Ray Data Booklet); N 1s at 405.52 eV in NH3 gas (as given by Jana and Herbert, 2023).", "known_errors": "Our lab check was on faces of metals, clean and with atoms or small molecules. r²SCAN missed 19 measured shifts of the substrate's own top atoms by 0.07 eV on average, or 20% of their mean size (RPBE by 0.06 eV and PBEsol by 0.06 eV), and by 0.1 at most, and had the right sign in 15 of the 15 of 0.2 eV or more. It missed 34 binding energies by 0.20 eV on average, or 0.05% (RPBE by 0.26 eV and PBEsol by 0.27 eV), and by 0.7 at most. In a change of those from one species or surface to another it missed by 0.29 eV, or 23% of the changes' mean size. That met our own marks. It had no case like this one, with such a species on this sort of substrate, so these values' errors may be larger. The scale of Ta is set in a metallic crystal, and carries over to other materials less well. On such scales r²SCAN's binding energies of gases were off from measurements by -0.1 to +0.1 eV for Sn, -1.2 to -0.3 eV for Ti, -1.1 to -0.3 eV for Cr, +0.3 to +0.4 eV for Fe and +0.2 to +0.9 eV for Co (at most 0.3%), and no other element was tested. A distance between such a line and another element's has that error too, and shifts between like compounds should be surer. On the molecules by which we chose the PAW files, r²SCAN's shifts differed on average from those of all-electron PySCF, whose whole core relaxes, by 0.18 eV for Si (7%; 6 molecules; 0.11 eV in the final-state part alone), 0.09 eV for Cl (3%; 7 molecules; 0.03 eV in the final-state part alone), 0.19 eV for Ta (6%; 3 molecules; 0.07 eV in the final-state part alone) and 0.04 eV for N (1%; 8 molecules; 0.02 eV in the final-state part alone). In tests on Al, Cu or Ru, a line moved by 0.02 eV on average and 0.07 at most with the holes twice as far apart, at the same coverage (6 holes, in PBEsol); by 0.01 eV on average and 0.02 at most with a finer k-mesh (6 holes, in PBEsol); by 0.04 eV on average and 0.14 at most with a cutoff of 600 eV and exact projectors (6 holes, in r²SCAN). At the top of a tall species the holes' distance moved one by 0.11 eV. No thicker slab of a metal was tested. No shift of a surface species from a free molecule was checked against measurements, and such a one also has the error of the face's vacuum level. The lines are for this coverage, and include the field of the species in the other cells. In three PBEsol tests outside metals, a quarter of the coverage moved a line by 0.14 to 0.37 eV, or 14 to 27% of the species' change to the vacuum level. A line also depends on its structure: bonds 0.02 Å shorter moved one molecule's Hf 4f by 0.22 eV.", "substrate": {"about": "Its own lines are of a hole in a supercell of 128 atoms of the bulk crystal, at the slab's calculated lattice. The scales' crystals have lattices of their own, so even a pure metal's line can differ a little from the one that sets its scale.", "doubt": "Ta's levels in the clean slab's middle lie 0.8 eV higher than the bulk's, from the Fermi level in r²SCAN. So the slab is probably too thin, or too distorted, and its lines and shifts may be off by as much.", "binding_energy_eV": {"Ta 4f7/2": {"r²SCAN": 24.02, "RPBE": 23.92, "PBEsol": 23.89}, "N 1s": {"r²SCAN": 398.42, "RPBE": 398.45, "PBEsol": 398.64}}, "clean_face's_work_function_eV": {"r²SCAN": 3.28, "RPBE": 3.18, "PBEsol": 3.49}, "work_function_with_the_species_in_r²SCAN_eV": 4.28}, "lines": [{"line": "Si 2p3/2", "atom": "Si1", "which_is": "Si, bonded to N of the surface", "atoms_like_it_with_itself": 1, "bond_lengths_ang": {"surface N": [1.85]}, "height_over_the_clean_face's_outermost_heavy_atom_ang": 2.2, "binding_energy_eV": {"r²SCAN": 101.26, "RPBE": 101.23, "PBEsol": 101.26}, "shifts": [{"from": "free SiCl4's Si bonded to 4 Cl", "eV": {"r²SCAN": -5.66, "RPBE": -5.5, "PBEsol": -5.24}, "initial-state_part_in_r²SCAN_eV": -3.38, "final-state_part_in_r²SCAN_eV": -2.28}], "in_r²SCAN": {"bader_charge_without_and_with_the_hole_e": [1.42, 1.21], "species'_gain_of_bader_electrons_with_the_hole": 0.84, "correction_for_the_hole's_images_already_included_eV": -0.01}}, {"line": "Cl 2p3/2", "atom": "Cl2", "which_is": "Cl, bonded to Ta of the surface", "atoms_like_it_with_itself": 4, "bond_lengths_ang": {"surface Ta": [2.47]}, "height_over_the_clean_face's_outermost_heavy_atom_ang": 1.9, "binding_energy_eV": {"r²SCAN": 198.85, "RPBE": 198.87, "PBEsol": 198.86}, "shifts": [{"from": "free SiCl4's Cl bonded to Si", "eV": {"r²SCAN": -4.58, "RPBE": -4.55, "PBEsol": -4.35}, "initial-state_part_in_r²SCAN_eV": -1.88, "final-state_part_in_r²SCAN_eV": -2.7}], "in_r²SCAN": {"bader_charge_without_and_with_the_hole_e": [-0.65, -0.02], "species'_gain_of_bader_electrons_with_the_hole": 0.43, "correction_for_the_hole's_images_already_included_eV": -0.02}}, {"line": "Ta 4f7/2", "atom": "Ta3", "which_is": "surface Ta bonded to 5 N, and to Cl of the species", "atoms_like_it_with_itself": 4, "bond_lengths_ang": {"N": [2.25, 2.25, 2.27, 2.27, 2.31], "species Cl": [2.47]}, "height_over_the_clean_face's_outermost_heavy_atom_ang": -0.6, "binding_energy_eV": {"r²SCAN": 23.97, "RPBE": 23.81, "PBEsol": 23.77}, "shifts": [{"from": "the substrate's own line", "eV": {"r²SCAN": -0.05, "RPBE": -0.11, "PBEsol": -0.12}, "initial-state_part_in_r²SCAN_eV": -0.18, "final-state_part_in_r²SCAN_eV": 0.13}], "in_r²SCAN": {"bader_charge_without_and_with_the_hole_e": [1.84, 1.32], "range_of_the_like_atoms'_initial-state_shifts_from_this_one_eV": [0.0, 0.09], "correction_for_the_hole's_images_already_included_eV": 0.0}}, {"line": "N 1s", "atom": "N4", "which_is": "surface N bonded to 4 Ta, and to Si of the species", "atoms_like_it_with_itself": 1, "bond_lengths_ang": {"Ta": [2.24, 2.24, 2.25, 2.25], "species Si": [1.85]}, "height_over_the_clean_face's_outermost_heavy_atom_ang": 0.3, "binding_energy_eV": {"r²SCAN": 397.7, "RPBE": 397.75, "PBEsol": 397.93}, "shifts": [{"from": "the substrate's own line", "eV": {"r²SCAN": -0.72, "RPBE": -0.7, "PBEsol": -0.7}, "initial-state_part_in_r²SCAN_eV": -0.93, "final-state_part_in_r²SCAN_eV": 0.21}], "in_r²SCAN": {"bader_charge_without_and_with_the_hole_e": [-1.81, -1.51], "correction_for_the_hole's_images_already_included_eV": 0.0}}], "agreement_of_the_functionals": {"shifts_whose_sign_they_agree_on": 3, "shifts_whose_sign_they_disagree_on": 0, "other_shifts_within_0.1_eV_of_zero_in_one_or_more": 1, "their_mean_span": "0.19 eV, or 7% of the shifts' mean size"}, "clean_face's_top_atoms'_binding_energies_in_r²SCAN_eV": ["N bonded to 5 Ta, 0.0 Å deep: 397.65", "Ta bonded to 5 N, 0.7 Å deep: 23.85", "N bonded to 5 Ta, 0.6 Å deep: 397.33"], "structure": {"about": "In Å, with z along the outward normal. The atoms with lines are numbered, and the rest of the species and the slab's nearest atoms follow.", "cell_ang": [[12.409, 0.0, 0.0], [0.0, 12.409, 0.0], [0.0, 0.0, 18.0]], "atoms": ["Si1 0.00 0.00 0.00", "Cl2 1.79 1.83 -0.34", "Ta3 1.44 -1.47 -2.75", "N4 0.00 0.00 -1.85", "Cl -1.82 1.81 -0.33", "Cl -1.82 -1.81 -0.34", "Cl 1.79 -1.83 -0.34", "Ta -1.44 -1.46 -2.75", "Ta -1.44 1.46 -2.75", "Ta 1.44 1.47 -2.75", "N 3.15 0.00 -2.76", "N 1.65 -1.39 -5.01", "N -0.03 -3.19 -2.78", "N 3.11 -3.06 -2.81", "Ta -0.02 0.00 -4.85", "Ta 0.13 -3.03 -4.94", "N 3.11 3.06 -2.81", "N -3.14 3.06 -2.80", "N -3.14 -3.06 -2.80", "Ta 2.92 -3.17 -4.96", "N -3.11 0.00 -2.79", "Ta 3.30 0.00 -4.99", "Ta 1.65 -4.76 -2.91", "N -0.03 3.19 -2.78", "Ta 4.79 -1.44 -2.89"]}, "run_times": ["the ground state of a slab in VASP, in PBEsol and then RPBE and then r²SCAN (101 atoms): 1,738 s on 16 vCPUs (AMD EPYC).", "a core hole of a slab in VASP, in PBEsol and then RPBE and then r²SCAN, 4 runs (101 atoms): 1,965 to 3,383 s each on 16 vCPUs (AMD EPYC)."]}